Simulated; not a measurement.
{"formula": "Nb2V3Fe", "space_group": "P6_3/mmc", "property": "magnetocrystalline anisotropy and orbital moments", "method": {"name": "r²SCAN with spin–orbit coupling, in the projected form, by second variation, summed by tetrahedra", "program": "dft", "known_error": "On 20 ferromagnetic metals in our tests, given their measured structures and orders, it had the measured easy direction for 16 and the anisotropy constant within a factor of two for 10, but another order can reverse its sign. r²SCAN has no unique form for spins that can tilt. On 60 random magnets with small cells, in the DFT code but with smearing, older PAW data and coarser k-meshes, the spin–orbit part in its multicollinear form, which we trust less, differed from the projected form's by a median of 21%, and had the other sign for 6. In the projected form, second variation came within 10% of self-consistent runs for 56 of the 58 of those that had both."}, "notes": ["The anisotropy is for 0 K, and includes the dipolar energy. We haven't tested the orbital moments against measurements.", "The remaining notes are on the crystal's structure and ground state.", "r²SCAN can give a metal moments that are too large, or that the real one lacks, and can choose the wrong order."], "structure": {"cell": {"a": 5.016, "c": 8.055}, "sites": [["Nb", "4f", "1/3", "2/3", 0.0581], ["V", "6h", 0.8318, 0.6636, 0.25], ["Fe", "2a", 0, 0, 0]], "relaxed_in": "r²SCAN", "starting_structure": "a calculated one from the Open Quantum Materials Database"}, "values": {"anisotropy_constant_MJ_per_m3": -0.69, "anisotropy_energy_meV_per_magnetic_atom": -0.38, "easy_plane_at_right_angles_to": "c", "direction_is_clear_of_the_k_point_error": true, "spin_magnetisation_T": 0.11, "orbital_moments_μB": {"spins along c": {"Nb": -0.003, "V": -0.003, "Fe": 0.043}, "spins along a": {"Nb": 0.004, "V": -0.006, "Fe": 0.027}}}, "ground_state": {"method": "r²SCAN", "program": "dft", "energy_above_hull_meV_per_atom": 0, "magnetic_order": "ferromagnetic"}, "notes_on_the_results": {"notes": ["Spin–orbit coupling is added to the collinear state by second variation. In r²SCAN the spin moments within atomic spheres are V −0.21, Fe 1.74 μB.", "The spins lie in the plane at right angles to c. Along c they cost 0.380 meV per magnetic atom more, so K = −0.69 MJ/m³, to within about 0.01 from the k-points and how they are summed.", "In meV per magnetic atom, the energy along a less that along c is made of −0.367 from spin–orbit coupling in second variation with smearing, −0.001 from removing the smearing and −0.012 from the dipolar fields between the atoms (without a sample's shape). Half the change in each element's spin–orbit energy is Nb −0.224, V +0.059, Fe −0.195. That splits what two elements cause together equally between them, and would add up to the first part if second order were exact.", "Orbital moments are means over a site's atoms, projected on orthogonalised (Löwdin) atomic orbitals, in second variation, and positive where parallel to the atom's spin.", "The anisotropy field 2|K|/M would be 16.4 T, but no field, magnetic hardness or energy product is given as a value where μ₀M is under 0.2 T.", "The dipolar part is summed over the spin density of the run without spin–orbit coupling. It leaves out each atom's field on itself, taking an atom to be all the points that lie nearest to it. With touching spheres as the atoms, it would be −0.013 meV per magnetic atom, in place of −0.012.", "In its projected form, r²SCAN sees the spin density only along the direction that is being tested, so a tilt of the spins away from that direction has no exchange field.", "The finest k-mesh has 2,560 points. The directions' energies are summed on it by tetrahedra, which have no smearing but converge more slowly with the k-mesh. The density, the spin and orbital moments and the elements' shares have a Gaussian smearing of 0.1 eV. The PAW data and the cutoff, of 561 eV, are the defaults of the DFT code."]}, "run_times": {"this_property": ["r²SCAN single point (12 atoms, 320 k-points, spin-polarised): 30 s on 4 vCPUs (Intel Xeon).", "NumPy and SciPy, dipolar sum over the spin density: 7 s on 4 vCPUs (Intel Xeon).", "r²SCAN single point with force-theorem magnetic anisotropy, continued from the converged state (12 atoms, 320 k-points, 2,560-point k-mesh for the non-self-consistent bands, spin-polarised): 3.3 min on 4 vCPUs (Intel Xeon).", "Together these used 16 vCPU-minutes."]}}